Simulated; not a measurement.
{"formula": "Ba2CaIn2P4", "space_group": "C2/m", "property": "electronic permittivity and Born charges", "method": {"name": "HSE06 perturbation theory, with the ions held, on the structure from r²SCAN+rVV10", "program": "dft", "known_error": "In our tests of HSE06 on 19 crystals without moments, the electronic permittivity was typically 2% from the measured one, and at worst 35% too low."}, "notes": ["The indices and the reflectance, at normal incidence, hold well below the gap and above the vibrations, and the polarisability is by Clausius and Mossotti's relation. A single permittivity is a mean over directions, and the single index and the reflectance follow from the mean electronic permittivity. The principal indices are listed lowest first, and the birefringence is their spread.", "Tensors have x along a and y in the plane of a and b, and a Born tensor is that of the atom at its site's listed position, with a row for each direction of the field. An element's sites are numbered in the structure's order.", "The structure's stability wasn't tested in HSE06."], "caution": "Some of these results are doubtful; see the notes after them.", "values": {"electronic_permittivity": 8.69, "refractive_index": 2.95, "principal_refractive_indices": [2.846, 2.981, 3.015], "birefringence": 0.169, "reflectance_below_the_gap": 0.243, "electronic_polarisability_Å3_per_formula_unit": 41.4, "electronic_permittivity_tensor": [[8.68, 0, 0.49], [0, 8.88, 0], [0.49, 0, 8.51]], "born_charges_e": [{"site": "Ba", "mean": 2.85, "tensor": [[2.52, 0, 0.34], [0, 2.67, 0], [0.31, 0, 3.37]]}, {"site": "Ca", "mean": 2.18, "tensor": [[2.75, 0, -0.45], [0, 2.31, 0], [-0.65, 0, 1.49]]}, {"site": "In", "mean": 2.32, "tensor": [[2.71, 0, 0.31], [0, 2.76, 0], [0.65, 0, 1.51]]}, {"site": "P1", "mean": -3.18, "tensor": [[-3.34, 0, 0.1], [0, -3.53, 0], [-0.23, 0, -2.67]]}, {"site": "P2", "mean": -3.09, "tensor": [[-3.26, 0, -0.51], [0, -3.05, 0], [-0.4, 0, -2.95]]}]}, "structure": {"cell": {"a": 16.009, "b": 4.176, "c": 7.614, "beta": 108.73}, "sites": [["Ba", "4i", 0.1219, 0, 0.5464], ["Ca", "2a", 0, 0, 0], ["In", "4i", 0.3339, 0, 0.0098], ["P", "4i", 0.2141, 0, 0.2025], ["P", "4i", 0.4807, 0, 0.254]], "relaxed_in": "r²SCAN+rVV10", "starting_structure": "a calculated one from the Alexandria database"}, "ground_state": {"method": "r²SCAN+rVV10", "program": "dft", "energy_above_hull_meV_per_atom": 12, "magnetic_order": "none"}, "notes_on_the_results": {"notes": ["Where the gap without exact exchange is narrow or closed, as it is here, HSE06's electronic permittivity can be far off.", "The remaining notes are on the crystal's structure and ground state.", "At its size, the gap in r²SCAN+rVV10 is typically 20 to 40% too narrow, by our tests, and can be under half the real one."]}, "run_times": {"this_property": ["HSE06 single point (9 atoms, 36 k-points): 12 s on 16 vCPUs (AMD EPYC).", "HSE06 DFPT permittivity and Born charges with their ground state (9 atoms, 36 k-points, 672-point k-mesh for the field's response in a reduced basis, 1,440-point k-mesh for the sum of the electric susceptibility, 12-point k-mesh for the exact exchange in that response): 32 min on 32 vCPUs (Intel Xeon).", "Together these used 17 vCPU-hours."]}}